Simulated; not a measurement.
{"formula": "Y3IrAg2In3", "space_group": "P-62m", "property": "Bader charges", "method": {"name": "r²SCAN, with Bader's analysis of the density", "program": "our DFT code", "known_error": "In our tests on over 100 crystals, our DFT code's and VASP's mean charges of an element differed by 0.01 e in the median, and by about 0.3 e at most, in perchlorates, where our DFT code's match a calculation with all the electrons."}, "notes": ["A Bader charge is not an oxidation state: in a salt it's usually smaller, and in an alloy it also counts how the atoms share the space.", "Our own script averages the atoms' charges, and gives any maximum of the density on a bond between two like atoms of a non-metal or metalloid to those atoms.", "Electrons between the atoms, as in an electride, count as an atom's unless the density has a maximum there.", "The values leave out spin–orbit coupling."], "structure": {"cell": {"a": 7.666, "c": 4.004}, "sites": [["Y", "3f", 0.3915, 0, 0], ["Ir", "1a", 0, 0, 0], ["Ag", "2d", "1/3", "2/3", 0.5], ["In", "3g", 0.7452, 0, 0.5]], "relaxed_in": "r²SCAN", "starting_structure": "a calculated one from the Open Quantum Materials Database"}, "values": {"mean_charges_e": {"Y": 1.67, "Ir": -1.7, "Ag": -1.42, "In": -0.16}, "mean_basin_volumes_Å3": {"Y": 16.6, "Ir": 26.0, "Ag": 28.3, "In": 23.8}}, "ground_state": {"method": "r²SCAN", "program": "our DFT code", "energy_above_hull_meV_per_atom": 25, "magnetic_order": "none"}, "run_times": {"this_property": ["Our DFT code, r²SCAN single point with Bader charges (9 atoms, 588 k-points): 45 s on 4 vCPUs (AMD EPYC)."]}}